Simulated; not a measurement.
{"series": "The ions of Pd(allyl)₂₋ₙHₙ, in the gas", "what_changes": "the number of allyl ligands that H replaces, n", "about": "These values are gathered from the members' own records, and the series may have further members that aren't given here. A pair of members is compared in the methods that have both. The methods disagree on it if two put it in opposite orders, each by more than any stated margin, and it's otherwise too close to tell if one is within that margin. Signs are counted likewise. A percentage is null where the mean size is within the margin. Agreement between methods doesn't show that they're right.", "quantities": [{"quantity": "the vertical ionisation energy, in eV", "methods_and_checks": ["Single points in PySCF, in a triple-zeta basis with diffuse functions (quadruple zeta for CCSD(T)), on ωB97X-D3(BJ) structures, with a shared spin–orbit shift and, unless the value is vertical, zero-point energy. A member may never have been made. The check that follows covers only the members that are marked as within it. On 24 measured vertical ionisation energies of transition metals' compounds (d⁰ and d¹⁰ halides and oxides, metallocenes and two carbonyls), ωB97M-V is off by a mean of 0.22 eV (2.3%), which passes the limit of 5% that was set beforehand, as do its trends."], "members": [{"member": "Pd(allyl)2", "note": "In the reference determinant of B2GP-PLYP-D3(BJ), Pd(allyl)2⁺ at the neutral's structure is a mixture of spins (⟨S²⟩ is 0.95, against 0.75 for a pure doublet), which makes B2GP-PLYP-D3(BJ) less sure.", "ωB97M-V": 7.7, "PBE0-D3(BJ)": 7.61, "r²SCAN-D4": 7.59, "B2GP-PLYP-D3(BJ)": 7.84, "CCSD(T)": 7.74}, {"member": "Pd(allyl)H", "ωB97M-V": 8.3, "PBE0-D3(BJ)": 8.28, "r²SCAN-D4": 8.28, "B2GP-PLYP-D3(BJ)": 8.44, "CCSD(T)": 8.43}, {"member": "PdH2", "note": "In the reference determinant of CCSD(T), PdH2⁺ at the neutral's structure is a mixture of spins (⟨S²⟩ is 0.93, against 0.75 for a pure doublet), which makes CCSD(T) and B2GP-PLYP-D3(BJ) less sure. One start of PdH2 rearranged or fell apart, and ended 1.8 eV lower in the search's def2-SVP. The values are for the intact form.", "ωB97M-V": 9.24, "PBE0-D3(BJ)": 9.25, "r²SCAN-D4": 9.22, "B2GP-PLYP-D3(BJ)": 9.42, "CCSD(T)": 8.97}], "agreement": {"margin": 0.05, "all methods": {"on_each_member's_sign": {"agree": 3, "disagree": 0}, "on_each_pair's_order": {"agree": 3, "disagree": 0}}, "PBE0-D3(BJ) against ωB97M-V": {"on_each_member's_sign": {"agree": 3, "disagree": 0}, "on_each_pair's_order": {"agree": 3, "disagree": 0}, "mean_difference": -0.0333, "mean_absolute_difference_as_percent_of_the_mean_size": 0.5, "mean_absolute_difference_in_changes_between_members_as_percent_of_their_mean_size": 6.5}, "r²SCAN-D4 against ωB97M-V": {"on_each_member's_sign": {"agree": 3, "disagree": 0}, "on_each_pair's_order": {"agree": 3, "disagree": 0}, "mean_difference": -0.05, "mean_absolute_difference_as_percent_of_the_mean_size": 0.6, "mean_absolute_difference_in_changes_between_members_as_percent_of_their_mean_size": 5.8}, "B2GP-PLYP-D3(BJ) against ωB97M-V": {"on_each_member's_sign": {"agree": 3, "disagree": 0}, "on_each_pair's_order": {"agree": 3, "disagree": 0}, "mean_difference": 0.153, "mean_absolute_difference_as_percent_of_the_mean_size": 1.8, "mean_absolute_difference_in_changes_between_members_as_percent_of_their_mean_size": 2.6}, "CCSD(T) against ωB97M-V": {"on_each_member's_sign": {"agree": 3, "disagree": 0}, "on_each_pair's_order": {"agree": 3, "disagree": 0}, "mean_difference": -0.0333, "mean_absolute_difference_as_percent_of_the_mean_size": 1.7, "mean_absolute_difference_in_changes_between_members_as_percent_of_their_mean_size": 26.0}}}, {"quantity": "the adiabatic ionisation energy, in eV", "methods_and_checks": ["Single points in PySCF, in a triple-zeta basis with diffuse functions (quadruple zeta for CCSD(T)), on ωB97X-D3(BJ) structures, with a shared spin–orbit shift and, unless the value is vertical, zero-point energy. A member may never have been made. Each ion has the lowest form that any start reached. Other isomers weren't searched for, and may lie lower. The check that follows covers only the members that are marked as within it. On 23 measured adiabatic ionisation energies of transition metals' compounds (small oxides, carbonyls, Cp compounds and three monofluorides), ωB97M-V is off by a mean of 0.22 eV (2.9%), which passes the limit of 5% that was set beforehand, as do its trends."], "members": [{"member": "Pd(allyl)2", "note": "In the reference determinant of B2GP-PLYP-D3(BJ), Pd(allyl)2⁺ is a mixture of spins (⟨S²⟩ is 0.94, against 0.75 for a pure doublet), which makes B2GP-PLYP-D3(BJ) less sure.", "ωB97M-V": 7.35, "PBE0-D3(BJ)": 7.29, "r²SCAN-D4": 7.24, "B2GP-PLYP-D3(BJ)": 7.51, "CCSD(T)": 7.43}, {"member": "Pd(allyl)H", "note": "Pd(allyl)H⁺ has 1 stretched or broken Pd–C bond (3.02 Å), 1 stretched or broken Pd–H bond (3.16 Å) and 1 new C–H contact at a bonding distance (1.09 Å). So this value isn't comparable with an intact ion's. ωB97M-V is 0.38 eV from CCSD(T) for this value, so the main value is unsure.", "ωB97M-V": 6.61, "PBE0-D3(BJ)": 6.72, "r²SCAN-D4": 7.06, "B2GP-PLYP-D3(BJ)": 6.95, "CCSD(T)": 6.99}, {"member": "PdH2", "note": "PdH2⁺ has 1 new H–H contact at a bonding distance (0.79 Å). So this value isn't comparable with an intact ion's. One start of PdH2 rearranged or fell apart, and ended 1.8 eV lower in the search's def2-SVP. The values are for the intact form.", "ωB97M-V": 6.51, "PBE0-D3(BJ)": 6.77, "r²SCAN-D4": 7.16, "B2GP-PLYP-D3(BJ)": 6.59, "CCSD(T)": 6.61}], "agreement": {"margin": 0.05, "all methods": {"on_each_member's_sign": {"agree": 3, "disagree": 0}, "on_each_pair's_order": {"agree": 2, "disagree": 1}}, "PBE0-D3(BJ) against ωB97M-V": {"on_each_member's_sign": {"agree": 3, "disagree": 0}, "on_each_pair's_order": {"agree": 2, "disagree": 0, "too_close_to_tell": 1}, "mean_difference": 0.103, "mean_absolute_difference_as_percent_of_the_mean_size": 2.1, "mean_absolute_difference_in_changes_between_members_as_percent_of_their_mean_size": 38.1}, "r²SCAN-D4 against ωB97M-V": {"on_each_member's_sign": {"agree": 3, "disagree": 0}, "on_each_pair's_order": {"agree": 2, "disagree": 1}, "mean_difference": 0.33, "mean_absolute_difference_as_percent_of_the_mean_size": 5.9, "mean_absolute_difference_in_changes_between_members_as_percent_of_their_mean_size": 90.5}, "B2GP-PLYP-D3(BJ) against ωB97M-V": {"on_each_member's_sign": {"agree": 3, "disagree": 0}, "on_each_pair's_order": {"agree": 3, "disagree": 0}, "mean_difference": 0.193, "mean_absolute_difference_as_percent_of_the_mean_size": 2.8, "mean_absolute_difference_in_changes_between_members_as_percent_of_their_mean_size": 31.0}, "CCSD(T) against ωB97M-V": {"on_each_member's_sign": {"agree": 3, "disagree": 0}, "on_each_pair's_order": {"agree": 3, "disagree": 0}, "mean_difference": 0.187, "mean_absolute_difference_as_percent_of_the_mean_size": 2.7, "mean_absolute_difference_in_changes_between_members_as_percent_of_their_mean_size": 35.7}}}, {"quantity": "the adiabatic electron affinity, in eV", "methods_and_checks": ["Single points in PySCF, in a triple-zeta basis with diffuse functions (quadruple zeta for CCSD(T)), on ωB97X-D3(BJ) structures, with a shared spin–orbit shift and, unless the value is vertical, zero-point energy. A member may never have been made. Each ion has the lowest form that any start reached. Other isomers weren't searched for, and may lie lower. The check that follows covers only the members that are marked as within it. On 36 measured adiabatic electron affinities of transition metals' compounds (mostly oxides and carbonyls, with only two halides), ωB97M-V is off by a mean of 0.20 eV (9.8%), which passes the limit of 12% that was set beforehand, as do its trends."], "members": [{"member": "Pd(allyl)2", "note": "In ωB97M-V the anion lies above the neutral and a free electron, so it's at best metastable.", "ωB97M-V": -0.06, "PBE0-D3(BJ)": -0.04, "r²SCAN-D4": 0.04, "B2GP-PLYP-D3(BJ)": -0.19, "CCSD(T)": -0.11}, {"member": "Pd(allyl)H", "ωB97M-V": 0.89, "PBE0-D3(BJ)": 0.89, "r²SCAN-D4": 0.95, "B2GP-PLYP-D3(BJ)": 0.77, "CCSD(T)": 0.89}, {"member": "PdH2", "note": "One start of PdH2 rearranged or fell apart, and ended 1.8 eV lower in the search's def2-SVP. The values are for the intact form.", "ωB97M-V": 2.28, "PBE0-D3(BJ)": 2.14, "r²SCAN-D4": 2.08, "B2GP-PLYP-D3(BJ)": 2.17, "CCSD(T)": 2.29}], "agreement": {"margin": 0.05, "all methods": {"on_each_member's_sign": {"agree": 2, "disagree": 0, "too_close_to_tell": 1}, "on_each_pair's_order": {"agree": 3, "disagree": 0}}, "PBE0-D3(BJ) against ωB97M-V": {"on_each_member's_sign": {"agree": 2, "disagree": 0, "too_close_to_tell": 1}, "on_each_pair's_order": {"agree": 3, "disagree": 0}, "mean_difference": -0.04, "mean_absolute_difference_as_percent_of_the_mean_size": 5.0, "mean_absolute_difference_in_changes_between_members_as_percent_of_their_mean_size": 6.8}, "r²SCAN-D4 against ωB97M-V": {"on_each_member's_sign": {"agree": 2, "disagree": 0, "too_close_to_tell": 1}, "on_each_pair's_order": {"agree": 3, "disagree": 0}, "mean_difference": -0.0133, "mean_absolute_difference_as_percent_of_the_mean_size": 11.1, "mean_absolute_difference_in_changes_between_members_as_percent_of_their_mean_size": 12.8}, "B2GP-PLYP-D3(BJ) against ωB97M-V": {"on_each_member's_sign": {"agree": 3, "disagree": 0}, "on_each_pair's_order": {"agree": 3, "disagree": 0}, "mean_difference": -0.12, "mean_absolute_difference_as_percent_of_the_mean_size": 11.1, "mean_absolute_difference_in_changes_between_members_as_percent_of_their_mean_size": 0.9}, "CCSD(T) against ωB97M-V": {"on_each_member's_sign": {"agree": 3, "disagree": 0}, "on_each_pair's_order": {"agree": 3, "disagree": 0}, "mean_difference": -0.0133, "mean_absolute_difference_as_percent_of_the_mean_size": 1.9, "mean_absolute_difference_in_changes_between_members_as_percent_of_their_mean_size": 2.6}}}, {"quantity": "the peak of the total cross section for ionisation by electrons, in Å²", "methods_and_checks": ["The binary-encounter-Bethe (BEB) model, on PySCF's Hartree–Fock orbitals with its threshold moved to DFT's ionisation energy, or on G₀W₀'s levels from ωB97X-D3(BJ). Both have core potentials beyond Ne. On 1 measured peak cross section of a transition metal's compound, BEB on Hartree–Fock's levels is off by 0.30 Å² (2.0%), but that is too few to judge."], "members": [{"member": "Pd(allyl)2", "BEB on Hartree–Fock's levels": 20.0, "BEB on G₀W₀'s levels": 23.9}, {"member": "Pd(allyl)H", "BEB on Hartree–Fock's levels": 13.1, "BEB on G₀W₀'s levels": 15.5}, {"member": "PdH2", "note": "One start of PdH2 rearranged or fell apart, and ended 1.8 eV lower in the search's def2-SVP. The values are for the intact form.", "BEB on Hartree–Fock's levels": 5.92, "BEB on G₀W₀'s levels": 7.22}], "agreement": {"BEB on G₀W₀'s levels against BEB on Hartree–Fock's levels": {"on_each_member's_sign": {"agree": 3, "disagree": 0}, "on_each_pair's_order": {"agree": 3, "disagree": 0}, "mean_difference": 2.53, "mean_absolute_difference_as_percent_of_the_mean_size": 19.5, "mean_absolute_difference_in_changes_between_members_as_percent_of_their_mean_size": 18.5}}}, {"quantity": "the mean static electronic polarisability, in Å³", "methods_and_checks": ["ωB97M-V without its VV10 term, in PySCF, with all electrons in x2c-TZVPPall and diffuse functions. The polarisability is the electronic part alone, from the dipole in small static fields. The check that follows covers only the members that are marked as within it. On 16 measured polarisabilities (of hydrides, halides, three metallocenes and OsO4), ωB97M-V is off by a mean of 0.31 Å³ (3.6%), which passes the limit of 6% that was set beforehand, as do its trends."], "members": [{"member": "Pd(allyl)2", "ωB97M-V": 16.4}, {"member": "Pd(allyl)H", "ωB97M-V": 11.0}, {"member": "PdH2", "note": "One start of PdH2 rearranged or fell apart, and ended 1.8 eV lower in the search's def2-SVP. The values are for the intact form.", "ωB97M-V": 5.67}]}]}